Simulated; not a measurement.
{"material": "amorphous Al₀.₉Ti₀.₁O₁.₅₅ on monolayer WS₂", "family": "amorphous insulators on monolayer channels", "design": {"channel": "WS2", "host": "Al", "guest": "Ti", "share": 0.1, "nitrogen": 0}, "what": "one cell of amorphous Al₀.₉Ti₀.₁O₁.₅₅", "formula": "Al44Ti5O76", "method": "Quenched from the melt with the learned potential PET-MAD, which also gave the vibrations, and relaxed with its cell in r²SCAN (our DFT code). The gap with vibrations is from one snapshot, so its difference from the gap at rest is noisy. A gap is at Γ. It passes over one filled level for every 20 anions, and up to as many empty ones that are spread over fewer than ten atoms. Our DFT code is version 0.2.0, and VASP is version 6.6.1, in our patched build r10. PET-MAD gives forces in two ways, as the gradient of its energy and by a quicker direct prediction, which needn't agree with it. This cell was quenched with the gradient, and the glasses in the method's own check against measurements with the direct forces. The optical permittivity is from r²SCAN in VASP.", "check_against_measurements": {"summary": "This method failed its check, against 20 barriers for holes by photoemission on MoS₂ and WS₂ of one or more layers. A change of insulator was 1.31 eV off (root mean square), where 0.5 was allowed and predicting no change gives 1.28. The values were 1.0 eV off, and the worst, one each of TiO₂ and ZnO, 2.5 eV. Three changes of channel on silica were 0.95 eV off, against 0.57. Six conduction edges by internal photoemission were from 0.4 eV too low to 1.4 eV too high. These figures are from before hydrogen was tethered to the anions in the melt. The channel's gap, which the barrier for electrons subtracts, is unchecked, as are the density, the permittivity and the bonds.", "properties": {}}, "caveats": ["By our own rule, a cell is partly crystallised if its cations' strongest Bragg peak is over half a perfect crystal's. Glassy ones have 0.15 to 0.4 of it, and some lie between.", "The hybrid's gaps of these glasses can miss those of real films by about 2 eV either way. Silica's is 9.9 eV against a measured 8.9 (Afanas'ev and Stesmans, 2000)."], "quench_ps": 13.8, "partly_crystallised": false, "density_g_cm3": 3.104, "optical_permittivity_zz": 2.986, "gap_ev": {"r2scan": 3.549, "hse06": 4.903, "dielectric_dependent_pbe0": 6.574, "dielectric_dependent_pbe0_with_vibrations": 6.496}, "cations": {"Al": {"anions_around": 4.523, "median_bond_angstrom": 1.808}, "Ti": {"anions_around": 4.8, "median_bond_angstrom": 1.858}}, "largest_force_left_ev_angstrom": 0.028, "structure_from_learned_potential": {"lattice_angstrom": [[11.241, 0.0, 0.0], [0.0, 11.241, 0.0], [0.0, 0.0, 11.241]], "sites_fractional": [["Al", 0.1628, 0.7414, 0.4933], ["O", 0.6422, 0.413, 0.3384], ["O", 0.9028, 0.671, 0.0223], ["O", 0.7407, 0.0055, 0.4761], ["Al", 0.6759, 0.3329, 0.65], ["Al", 0.6569, 0.5486, 0.8019], ["O", 0.9116, 0.0654, 0.798], ["Al", 0.6424, 0.134, 0.5177], ["Al", 0.7155, 0.5102, 0.2416], ["Al", 0.8501, 0.0733, 0.3719], ["Al", 0.5341, 0.648, 0.5786], ["O", 0.5326, 0.0366, 0.5943], ["O", 0.3633, 0.9082, 0.6549], ["O", 0.1629, 0.9498, 0.3248], ["O", 0.9824, 0.1899, 0.0199], ["Al", 0.377, 0.779, 0.7477], ["Al", 0.2585, 0.1284, 0.8518], ["O", 0.1711, 0.3403, 0.9581], ["Al", 0.3878, 0.6955, 0.3353], ["Al", 0.8175, 0.5451, 0.9969], ["O", 0.6903, 0.5656, 0.0965], ["Al", 0.6501, 0.9046, 0.0851], ["O", 0.3345, 0.4503, 0.869], ["O", 0.9167, 0.9546, 0.2714], ["O", 0.7719, 0.6415, 0.3135], ["O", 0.9372, 0.5322, 0.4763], ["O", 0.4233, 0.3288, 0.3474], ["Ti", 0.666, 0.7714, 0.3508], ["O", 0.581, 0.2907, 0.5376], ["O", 0.2018, 0.3923, 0.3803], ["O", 0.1032, 0.786, 0.6267], ["O", 0.765, 0.8762, 0.9773], ["O", 0.0135, 0.381, 0.8194], ["Al", 0.9206, 0.6484, 0.3753], ["O", 0.2724, 0.3936, 0.6414], ["O", 0.2665, 0.21, 0.2421], ["O", 0.3181, 0.7837, 0.4538], ["O", 0.0926, 0.3297, 0.1673], ["O", 0.5581, 0.7922, 0.5033], ["Al", 0.527, 0.3987, 0.4395], ["Al", 0.18, 0.8693, 0.9151], ["O", 0.2462, 0.7664, 0.8227], ["O", 0.989, 0.5692, 0.2428], ["Al", 0.038, 0.6338, 0.1047], ["Al", 0.9624, 0.413, 0.2102], ["Al", 0.9272, 0.8265, 0.0062], ["Ti", 0.606, 0.1943, 0.0197], ["Al", 0.394, 0.0336, 0.0168], ["Al", 0.2328, 0.2765, 0.0936], ["Al", 0.9358, 0.0892, 0.1592], ["O", 0.7977, 0.1376, 0.2251], ["O", 0.5438, 0.69, 0.2995], ["O", 0.1618, 0.5591, 0.7531], ["O", 0.8025, 0.2306, 0.4355], ["O", 0.396, 0.0478, 0.8457], ["O", 0.4008, 0.0407, 0.1778], ["Al", 0.6864, 0.8378, 0.8321], ["O", 0.5644, 0.0333, 0.0301], ["O", 0.6734, 0.6232, 0.6545], ["Al", 0.0869, 0.056, 0.4179], ["Al", 0.4792, 0.3983, 0.857], ["O", 0.4061, 0.6326, 0.0335], ["O", 0.5811, 0.4183, 0.7351], ["O", 0.2921, 0.1562, 0.0047], ["O", 0.9605, 0.0077, 0.4961], ["Al", 0.4991, 0.9863, 0.7441], ["Al", 0.3885, 0.7778, 0.0831], ["O", 0.8166, 0.3978, 0.6282], ["Al", 0.0168, 0.3389, 0.9757], ["Al", 0.2716, 0.548, 0.6373], ["O", 0.9325, 0.6244, 0.7153], ["O", 0.0481, 0.7917, 0.1315], ["O", 0.1848, 0.5865, 0.5108], ["O", 0.044, 0.3598, 0.5754], ["Ti", 0.4499, 0.1749, 0.2815], ["O", 0.5438, 0.7947, 0.0553], ["Al", 0.0035, 0.0685, 0.9216], ["O", 0.5056, 0.2587, 0.9189], ["Al", 0.572, 0.64, 0.0099], ["Al", 0.8437, 0.9138, 0.5555], ["O", 0.5594, 0.5102, 0.9235], ["Ti", 0.4377, 0.9157, 0.5137], ["Ti", 0.7634, 0.1139, 0.8071], ["O", 0.9604, 0.9794, 0.0422], ["O", 0.7941, 0.4859, 0.8513], ["Al", 0.8991, 0.3565, 0.4928], ["O", 0.3484, 0.81, 0.229], ["Al", 0.9112, 0.4669, 0.7415], ["Al", 0.297, 0.5177, 0.0153], ["O", 0.1976, 0.224, 0.7483], ["Al", 0.1765, 0.2739, 0.5983], ["O", 0.0364, 0.8044, 0.8857], ["Al", 0.1283, 0.2644, 0.316], ["O", 0.5215, 0.8299, 0.7879], ["O", 0.9348, 0.4497, 0.0483], ["O", 0.7913, 0.8424, 0.6975], ["O", 0.1462, 0.0198, 0.8777], ["Al", 0.3137, 0.9546, 0.2771], ["O", 0.1636, 0.5907, 0.0322], ["O", 0.8311, 0.764, 0.49], ["Al", 0.8164, 0.6957, 0.6362], ["O", 0.1665, 0.1734, 0.4774], ["O", 0.3189, 0.5759, 0.2825], ["O", 0.0465, 0.7509, 0.3813], ["O", 0.7167, 0.1819, 0.6682], ["Al", 0.7127, 0.2649, 0.287], ["O", 0.6782, 0.8813, 0.2381], ["O", 0.0248, 0.1384, 0.2941], ["O", 0.6496, 0.9989, 0.8072], ["Al", 0.0884, 0.469, 0.458], ["O", 0.6758, 0.6859, 0.8838], ["O", 0.327, 0.4024, 0.1215], ["Al", 0.0404, 0.8607, 0.2689], ["O", 0.3913, 0.0202, 0.3976], ["O", 0.9916, 0.3572, 0.3612], ["O", 0.4855, 0.5374, 0.4873], ["O", 0.7462, 0.2061, 0.9389], ["Al", 0.0849, 0.7025, 0.7584], ["O", 0.3999, 0.6459, 0.6689], ["Al", 0.1876, 0.3985, 0.806], ["Al", 0.3161, 0.4259, 0.279], ["O", 0.8075, 0.382, 0.2175], ["O", 0.3079, 0.8936, 0.012], ["O", 0.589, 0.1534, 0.3647], ["O", 0.5749, 0.2448, 0.1706]]}, "structure_after_r2scan": {"lattice_angstrom": [[11.056, 0.068, 0.056], [0.068, 11.31, 0.087], [0.056, 0.087, 11.305]], "sites_fractional": [["Al", 0.1617, 0.7394, 0.4937], ["O", 0.64, 0.4158, 0.3413], ["O", 0.9027, 0.6722, 0.0254], ["O", 0.7418, 0.0093, 0.4759], ["Al", 0.6734, 0.3325, 0.6486], ["Al", 0.6575, 0.5483, 0.8009], ["O", 0.9126, 0.0658, 0.7977], ["Al", 0.6412, 0.1359, 0.5178], ["Al", 0.7123, 0.5123, 0.2418], ["Al", 0.8551, 0.0775, 0.3733], ["Al", 0.5334, 0.6463, 0.5766], ["O", 0.531, 0.0357, 0.5934], ["O", 0.3608, 0.9079, 0.655], ["O", 0.1648, 0.9508, 0.3239], ["O", 0.9829, 0.1896, 0.0216], ["Al", 0.3768, 0.7779, 0.7469], ["Al", 0.2578, 0.1296, 0.8557], ["O", 0.1709, 0.3392, 0.9589], ["Al", 0.3868, 0.6945, 0.3364], ["Al", 0.8186, 0.5476, 0.9952], ["O", 0.6894, 0.5662, 0.0963], ["Al", 0.6501, 0.9022, 0.0825], ["O", 0.3344, 0.452, 0.8697], ["O", 0.9175, 0.957, 0.2716], ["O", 0.7737, 0.6405, 0.3111], ["O", 0.9368, 0.5341, 0.4773], ["O", 0.423, 0.3317, 0.3441], ["Ti", 0.6675, 0.7698, 0.3489], ["O", 0.5745, 0.2919, 0.5398], ["O", 0.2021, 0.3931, 0.3787], ["O", 0.1016, 0.7839, 0.6259], ["O", 0.7649, 0.8732, 0.9736], ["O", 0.0141, 0.3801, 0.8184], ["Al", 0.9225, 0.6477, 0.3732], ["O", 0.2739, 0.3931, 0.6428], ["O", 0.2681, 0.2083, 0.2445], ["O", 0.318, 0.7814, 0.4545], ["O", 0.0927, 0.327, 0.17], ["O", 0.5594, 0.7904, 0.5019], ["Al", 0.5214, 0.3999, 0.4406], ["Al", 0.179, 0.8702, 0.9146], ["O", 0.2449, 0.7662, 0.8238], ["O", 0.9919, 0.5683, 0.2426], ["Al", 0.0394, 0.637, 0.1066], ["Al", 0.9625, 0.4139, 0.2101], ["Al", 0.9256, 0.8272, 0.0063], ["Ti", 0.6074, 0.1938, 0.0209], ["Al", 0.395, 0.0319, 0.0179], ["Al", 0.2329, 0.276, 0.0946], ["Al", 0.935, 0.0884, 0.1606], ["O", 0.7973, 0.1416, 0.2279], ["O", 0.5454, 0.6863, 0.3012], ["O", 0.1625, 0.5596, 0.7533], ["O", 0.8018, 0.2326, 0.4378], ["O", 0.3965, 0.0475, 0.8468], ["O", 0.4043, 0.0408, 0.1777], ["Al", 0.6881, 0.8358, 0.8293], ["O", 0.5672, 0.0335, 0.0289], ["O", 0.6735, 0.6218, 0.6526], ["Al", 0.0924, 0.0553, 0.4212], ["Al", 0.4808, 0.3986, 0.8586], ["O", 0.4056, 0.6328, 0.0336], ["O", 0.5818, 0.4189, 0.7362], ["O", 0.2912, 0.1547, 0.0076], ["O", 0.9639, 0.0044, 0.4968], ["Al", 0.4974, 0.9845, 0.743], ["Al", 0.387, 0.7761, 0.084], ["O", 0.8156, 0.3978, 0.6285], ["Al", 0.0141, 0.3381, 0.9741], ["Al", 0.2737, 0.5467, 0.6371], ["O", 0.9327, 0.6236, 0.7147], ["O", 0.0489, 0.7932, 0.1321], ["O", 0.1857, 0.5849, 0.5111], ["O", 0.0445, 0.3595, 0.5753], ["Ti", 0.4493, 0.1784, 0.2789], ["O", 0.5441, 0.7935, 0.0538], ["Al", 0.0003, 0.0697, 0.9237], ["O", 0.5056, 0.2585, 0.9202], ["Al", 0.5719, 0.6396, 0.0074], ["Al", 0.8435, 0.9123, 0.5524], ["O", 0.5593, 0.51, 0.9234], ["Ti", 0.4389, 0.9148, 0.5146], ["Ti", 0.7612, 0.1123, 0.8052], ["O", 0.9547, 0.9801, 0.0432], ["O", 0.7963, 0.4856, 0.8521], ["Al", 0.8982, 0.3561, 0.4938], ["O", 0.3515, 0.8105, 0.2299], ["Al", 0.9118, 0.4669, 0.7392], ["Al", 0.2978, 0.5183, 0.0138], ["O", 0.1986, 0.2242, 0.7502], ["Al", 0.1789, 0.2732, 0.6006], ["O", 0.0335, 0.8069, 0.8846], ["Al", 0.1273, 0.2649, 0.3196], ["O", 0.5216, 0.8286, 0.7866], ["O", 0.9346, 0.4492, 0.0481], ["O", 0.7922, 0.8397, 0.6934], ["O", 0.1454, 0.0206, 0.8805], ["Al", 0.318, 0.9541, 0.2768], ["O", 0.1624, 0.5904, 0.03], ["O", 0.8295, 0.7643, 0.4862], ["Al", 0.8175, 0.6946, 0.6323], ["O", 0.1682, 0.1744, 0.4797], ["O", 0.3188, 0.5785, 0.2787], ["O", 0.0482, 0.75, 0.3792], ["O", 0.7144, 0.1819, 0.6668], ["Al", 0.7116, 0.2677, 0.289], ["O", 0.6784, 0.8791, 0.2349], ["O", 0.0226, 0.139, 0.3009], ["O", 0.65, 0.996, 0.8042], ["Al", 0.089, 0.4696, 0.4589], ["O", 0.678, 0.6841, 0.8818], ["O", 0.3271, 0.4022, 0.1205], ["Al", 0.0428, 0.8621, 0.2685], ["O", 0.3926, 0.0169, 0.3974], ["O", 0.9898, 0.3591, 0.3623], ["O", 0.479, 0.5377, 0.489], ["O", 0.7484, 0.2015, 0.9381], ["Al", 0.0855, 0.7035, 0.7597], ["O", 0.3998, 0.6461, 0.6697], ["Al", 0.1879, 0.3991, 0.8069], ["Al", 0.3152, 0.4299, 0.2757], ["O", 0.8057, 0.3839, 0.2177], ["O", 0.3064, 0.8931, 0.013], ["O", 0.5881, 0.1579, 0.3661], ["O", 0.5737, 0.2473, 0.1702]]}, "run_times": ["r²SCAN and HSE06 on the channel in our DFT code, 2 runs (3 to 12 atoms): 22 to 28 s each on 16 vCPUs (AMD EPYC, Intel Xeon).", "melt and quench of the film with PET-MAD, 16 runs (142 atoms): 2,288 to 2,883 s each on 4 vCPUs (AMD EPYC).", "relaxation of the sheet on the film with PET-MAD and D3, 16 runs (178 atoms): 428 to 734 s each on 4 vCPUs (AMD EPYC).", "r²SCAN+rVV10 relaxation of the stack in our DFT code, 16 runs (178 atoms): 55 to 167 s each on 16 vCPUs (AMD EPYC, Intel Xeon).", "melt, quench and vibrations of the glass with PET-MAD, on its energy's gradient, 6 runs (125 atoms): 5,654 to 5,824 s each on 4 vCPUs (AMD EPYC).", "r²SCAN relaxation of the glass in our DFT code, 6 runs (125 atoms): 121 to 263 s each on 16 vCPUs (AMD EPYC, Intel Xeon).", "levels of the glass in our DFT code, once with HSE06 and twice with dielectric-dependent PBE0, 6 runs (125 atoms): 168 to 220 s each on 16 vCPUs (AMD EPYC)."]}